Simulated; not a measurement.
{"formula": "Cu2ZnSiS4", "space_group": "Pmn2_1", "property": "core-level binding energy in X-ray photoemission", "of": {"line": "Cu 2p3/2"}, "method": {"name": "HSE06 without the valence electrons' spin–orbit coupling, with a core electron taken out of one atom in a supercell of 32 atoms, and the valence electrons relaxed (ΔSCF)", "program": "dft", "known_error": "In our tests without moments, this calculation in HSE06 put 15 measured lines of elements past Ti too low by 0.4 to 2.8 eV, so only differences between one element's crystals should be set against measurements."}, "notes": ["The hole leaves the supercell charged. The DFT code adds 0.37 eV for its periodic images, with the electrons' permittivity of 6.4 to 6.9 that it gives in r²SCAN.", "Counted from the valence band's top, an energy tells as much of that top as of the atom's charge, and a spectrum that is counted from the Fermi level would lie higher.", "The energies are the calculation's own, with no measured line to set their scale. In the supercell, the DFT code's search for a lower state of the electrons was off. Satellites, vibrations and surfaces are left out.", "The remaining notes are on the crystal's structure and ground state.", "r²SCAN puts Cu's and Ag's filled d levels too high, so such a compound's gap is typically 0.6 to 1.1 eV too narrow, and can close."], "values": {"binding_energy_from_the_valence_band_top_eV": 929.58, "counted_from": "the valence band's top"}, "structure": {"cell": {"a": 7.311, "b": 6.411, "c": 6.116}, "sites": [["Cu", "4b", 0.248, 0.1718, 0], ["Zn", "2a", 0, 0.3482, 0.4907], ["Si", "2a", 0, 0.6703, 0.9897], ["S", "2a", 0, 0.3554, 0.8739], ["S", "2a", 0, 0.6803, 0.3405], ["S", "4b", 0.2371, 0.8341, 0.8712]], "relaxed_in": "r²SCAN", "starting_structure": "a measured one from the Crystallography Open Database"}, "ground_state": {"method": "r²SCAN", "program": "dft", "energy_above_hull_meV_per_atom": 0, "magnetic_order": "none"}, "notes_on_the_results": {"notes": ["The same calculation in plain r²SCAN gives 935.59 eV. Part of that difference is the core's own, and alike in all of the element's crystals."]}, "run_times": {"this_property": ["HSE06 single point (16 atoms, 32 k-points): 66 s on 16 vCPUs (AMD EPYC).", "r²SCAN DFPT permittivity and Born charges with their ground state (16 atoms, 72 k-points, 8×8×8 k-mesh for the field's response in a reduced basis): 2.3 min on 16 vCPUs (AMD EPYC).", "pydefect, image-charge correction: 1 s on 4 vCPUs (AMD EPYC).", "HSE06 ΔSCF core-level binding energy from a ground state and a spin-polarised core-hole run (32 atoms, 16 k-points): 7.8 min on 32 vCPUs (AMD EPYC).", "r²SCAN single point (16 atoms, 32 k-points): 7 s on 4 vCPUs (AMD EPYC).", "r²SCAN ΔSCF core-level binding energy from a ground state and a spin-polarised core-hole run (32 atoms, 16 k-points): 33 s on 16 vCPUs (AMD EPYC).", "Together these used 5.2 vCPU-hours."]}}